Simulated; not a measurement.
{"conductor": "CoSi2 (fluorite)", "boundary": "Σ9 (221)[1-10] symmetric tilt boundary", "disorientation_deg": 38.9, "guest": "Cu in place of Co", "series": ["The resistance that guests add to the Σ9 (221)[1-10] symmetric tilt boundary of CoSi2 (fluorite)", "The resistance that Cu adds to conductors' grain boundaries"], "method": "Landauer transmission at zero bias between two semi-infinite perfect crystals, from plane-wave PAW DFT in our DFT code, in r²SCAN, PBEsol and LAK (the meta-GGA of Lebeda, Aschebrock and Kümmel), all on one structure. The junction's potential comes from a slab of 166 atoms, with about 15 Å or more of each crystal, k-points that span 38 Å or more, a Gaussian smearing of 0.1 eV and no search for lower electronic states. Each crystal's potential comes from a bulk run of its own. The plane waves fade out smoothly around 510 eV in r²SCAN, 390 eV in PBEsol and 570 eV in LAK. The conductance per area, G, is averaged over the electrons' energies at 300 K, with the atoms at rest, and is summed over 434 inequivalent k-points in r²SCAN, which the program refined. With G₁ and G₂ the perfect crystals' ballistic conductances, the specific resistance is 1/G − (1/G₁ + 1/G₂)/2, a formula that takes the arriving electrons' directions to be randomised. 1 fΩ m² is 10⁻¹⁵ Ω m². Those sizes and methods are of the cell with 2.36 guests per nm². The clean boundary has the same cutoffs, in its own repeat.", "structure_found_by": "The clean boundary is flat, ordered and at 0 K. 718 trials on interatomic potentials, ranked by the learned potential PET-MAD, proposed its forms, at the crystal's own composition. r²SCAN relaxed the best in a periodic bicrystal, whose boundaries are about 12 Å apart, and this is the lowest that ended soundly, or the simplest that ties with it. It was then set between two perfect crystals at r²SCAN's lattice, which were held at the offset of that bicrystal's grains, and r²SCAN relaxed the 19 Å between them again, in a slab with about 7 Å or more of each. At 0.79 guests per nm², a learned potential proposed the guest's sites, r²SCAN relaxed 4 of them, and the lowest sound one was taken. Each denser cell starts from that site in a smaller repeat, with no new search, so it needn't be the lowest form at its coverage, and whether it would form wasn't calculated. Every cell was relaxed as a bicrystal with guests at one of its two boundaries, whose grains could part and slide, and then between perfect crystals as the clean one was. The guests are an ordered array, and not a random one. The dilute guest had no moment over 0.1 μB, so no cell has spin.", "tests": "On 15 ordered grain boundaries in 11 conductors, 25 Å of each crystal in the slab changed the resistance by at most 0.5%. Relaxing a region about 10 Å thicker around each of those boundaries changed its resistance by at most 2%. As a second code, SIESTA with TBtrans repeated 200 of our smaller ordered boundaries in PBEsol, on the same structures and by the same formula. Of those, 95 had a guest, and 183 were drawn at random. It gave no result on 2 more. Our DFT code's whole resistance differed from SIESTA's by a median 1.3%, and by at most 20%. In seven null tests, in which the guest was the host's own atom in a shaken supercell, the resistance came within 1.5% of the clean boundary's, and our margin for a real change is twice that. Without the refined run, what the guests add in the main method moved by a median 0.2% of the clean boundary's resistance, and by at most 3%, in 51 cells of 19 cases. A null test at copper's coherent twin was then 3.6% off, so without that run the margin is 7% at a boundary that reflects under a tenth.", "lab_check": "We found no usable measurement of what a known amount of an impurity adds to a boundary's resistance. On elemental metals' clean boundaries this method missed its lab check, as in earlier studies, since real polycrystals resisted up to several times as much.", "the_dilute_site": {"about": "In r²SCAN, PBEsol and RPBE, on r²SCAN's structures, scaled to each method's lattice, at a fixed length and at 0 K. A negative energy favours the boundary over the guest's lowest such site in the bulk. In 20 tests, twice the area moved such an energy by about 0.04 eV on average (3 to 6% of the mean size), and by 0.2 eV at most. The lab check above isn't of these energies.", "sort": "in place of Co", "distance_from_the_boundary's_plane_A": 0.5, "segregation_energy_eV": {"r²SCAN": -0.05, "PBEsol": -0.07, "RPBE": -0.07}}, "by_coverage": [{"guests_per_nm2": 0.79, "guests'_spacing_along_their_rows_and_between_those_A": [11.3, 11.2], "doubts": ["Some of these results are doubtful; see the notes after them."], "results": {"r²SCAN": {"specific_resistance_fOhm_m2": 2.04, "conductance_per_fOhm_m2": 0.3057, "perfect_crystal's_ballistic_conductance_per_fOhm_m2": 0.813, "percent_of_channels_reflected": 62.4, "program's_estimate_of_the_k_sum's_error_in_the_conductance_percent": 0.7}, "PBEsol": {"specific_resistance_fOhm_m2": 1.94, "conductance_per_fOhm_m2": 0.3162, "perfect_crystal's_ballistic_conductance_per_fOhm_m2": 0.82, "percent_of_channels_reflected": 61.5, "program's_estimate_of_the_k_sum's_error_in_the_conductance_percent": 0.6}, "LAK": {"specific_resistance_fOhm_m2": 2.11, "conductance_per_fOhm_m2": 0.2981, "perfect_crystal's_ballistic_conductance_per_fOhm_m2": 0.807, "percent_of_channels_reflected": 63.0, "program's_estimate_of_the_k_sum's_error_in_the_conductance_percent": 0.8}}, "clean_boundary's_specific_resistance_fOhm_m2": {"r²SCAN": 1.98, "PBEsol": 1.9, "LAK": 2.05}, "added_resistance_fOhm_m2": {"r²SCAN": 0.06, "PBEsol": 0.05, "LAK": 0.06}, "added_as_percent_of_the_clean": {"r²SCAN": 3, "PBEsol": 3, "LAK": 3}, "agreement": "The change is within our margin of 3% in every method.", "in_r²SCAN": {"guest's_neighbours_within_1.25_times_its_shortest_bonds_A": {"Si": [2.22, 2.31, 2.33, 2.33, 2.39, 2.42, 2.42], "Co": [2.72]}, "widening_over_the_clean_boundary_A": 0.01, "grains'_slide_from_the_start_A": 0.01, "largest_change_in_a_distance_under_3.5_A_from_the_start_A": 0.01, "guest's_Bader_charge_e": -0.82}, "notes_on_the_results": {"doubts": ["In r²SCAN and PBEsol and LAK this cell or the clean one lacks the second, refined self-consistent run, so their difference is less sure."]}}, {"guests_per_nm2": 2.36, "guests'_spacing_along_their_rows_and_between_those_A": [3.8, 11.3], "doubts": ["Some of these results are doubtful; see the notes after them."], "results": {"r²SCAN": {"specific_resistance_fOhm_m2": 2.05, "conductance_per_fOhm_m2": 0.3049, "perfect_crystal's_ballistic_conductance_per_fOhm_m2": 0.812, "percent_of_channels_reflected": 62.4, "program's_estimate_of_the_k_sum's_error_in_the_conductance_percent": 0.6}, "PBEsol": {"specific_resistance_fOhm_m2": 1.96, "conductance_per_fOhm_m2": 0.3148, "perfect_crystal's_ballistic_conductance_per_fOhm_m2": 0.82, "percent_of_channels_reflected": 61.6, "program's_estimate_of_the_k_sum's_error_in_the_conductance_percent": 0.6}, "LAK": {"specific_resistance_fOhm_m2": 2.12, "conductance_per_fOhm_m2": 0.2977, "perfect_crystal's_ballistic_conductance_per_fOhm_m2": 0.806, "percent_of_channels_reflected": 63.1, "program's_estimate_of_the_k_sum's_error_in_the_conductance_percent": 0.6}}, "clean_boundary's_specific_resistance_fOhm_m2": {"r²SCAN": 1.98, "PBEsol": 1.9, "LAK": 2.05}, "added_resistance_fOhm_m2": {"r²SCAN": 0.07, "PBEsol": 0.06, "LAK": 0.06}, "added_as_percent_of_the_clean": {"r²SCAN": 3, "PBEsol": 3, "LAK": 3}, "agreement": "All 3 methods with a value have it raise the resistance, by 3%.", "in_r²SCAN": {"guest's_neighbours_within_1.25_times_its_shortest_bonds_A": {"Si": [2.25, 2.3, 2.3, 2.36, 2.38, 2.38, 2.4], "Co": [2.8]}, "widening_over_the_clean_boundary_A": 0.05, "grains'_slide_from_the_start_A": 0.12, "largest_change_in_a_distance_under_3.5_A_from_the_start_A": 0.13, "guest's_Bader_charge_e": -0.82}, "notes_on_the_results": {"doubts": ["In r²SCAN and PBEsol and LAK this cell or the clean one lacks the second, refined self-consistent run, so their difference is less sure."]}}], "the_boundary": {"about": "In r²SCAN, for the clean boundary in the periodic bicrystal. A bond joins unlike atoms within 2.88 Å. An atom is disturbed if its neighbours lie, as a root mean square, over a tenth of the shortest bond from their places in either grain.", "lattice_constants_A": [5.316, 5.316, 5.316], "energy_J_m2": 0.974, "excess_volume_A3_per_A2": 0.09, "repeat's_area_A2": 42.4, "the_boundary's_plane_is": "a glide plane", "disturbed_atoms_per_nm2": 51.9, "net_bonds_missing_per_nm2": 9.4, "shortest_distances_A": {"bicrystal": {"Co–Co": 2.78, "Co–Si": 2.17, "Si–Si": 2.36}, "bulk": {"Co–Co": 3.76, "Co–Si": 2.3, "Si–Si": 2.66}}}, "structure_at_2.36_guests_per_nm2": {"guest's_place_among_the_atoms_between_counted_from_0": 30, "repeat_in_the_plane_A": [[3.7587, 0.0, 0.0], [0.0, 11.276, 0.0]], "lower_crystal": {"fills_the_heights_below_A": 2.934, "vectors_A": [[-3.7587, 0.0, 0.0], [0.0, -11.276, 0.0], [1.8793, 3.1322, 0.8859]], "atoms_A": [["Co", 0.927, 1.869, -0.388], ["Si", 0.927, 1.243, 1.827], ["Si", 0.927, -0.01, 6.256]]}, "atoms_between_A": [["Co", 0.927, 3.129, 3.154], ["Si", 2.806, 1.876, 3.591], ["Si", 0.927, 7.501, 3.606], ["Co", 2.807, 6.246, 4.044], ["Si", 0.927, 4.995, 4.515], ["Si", 2.807, 10.649, 4.489], ["Co", 0.928, 9.392, 4.919], ["Si", 2.807, 8.128, 5.37], ["Si", 0.928, 2.514, 5.371], ["Co", 2.807, 1.27, 5.809], ["Si", 0.928, 0.003, 6.228], ["Si", 2.808, 5.614, 6.255], ["Co", 0.928, 4.362, 6.758], ["Si", 0.929, 8.746, 7.116], ["Si", 2.808, 3.107, 7.193], ["Co", 2.808, 7.484, 7.588], ["Si", 2.809, 0.634, 8.001], ["Si", 0.928, 6.24, 8.082], ["Co", 0.929, 10.653, 8.43], ["Si", 2.809, 9.4, 8.842], ["Si", 0.928, 3.755, 8.951], ["Co", 2.809, 2.464, 9.49], ["Si", 0.93, 1.238, 9.712], ["Si", 2.808, 6.917, 9.762], ["Co", 0.928, 5.627, 10.395], ["Si", 2.807, 4.391, 10.534], ["Si", 0.932, 10.017, 10.589], ["Co", 2.811, 8.82, 11.08], ["Si", 0.932, 7.663, 11.398], ["Si", 2.814, 2.046, 11.787], ["Cu", 0.931, 0.609, 12.027], ["Si", 2.81, 10.595, 12.343], ["Si", 2.838, 5.204, 12.761], ["Co", 0.957, 6.366, 13.128], ["Si", 2.833, 7.709, 13.327], ["Si", 0.953, 2.12, 13.692], ["Co", 2.833, 3.256, 13.858], ["Si", 0.954, 4.51, 14.414], ["Si", 2.836, 10.18, 14.603], ["Co", 0.956, 0.152, 14.792], ["Si", 0.956, 6.997, 15.272], ["Si", 2.835, 1.397, 15.312], ["Co", 2.836, 8.241, 15.629], ["Si", 0.957, 9.497, 16.148], ["Si", 2.835, 3.877, 16.148], ["Co", 0.956, 5.11, 16.606], ["Si", 0.957, 0.738, 17.03], ["Si", 2.835, 6.381, 17.031], ["Co", 2.836, 1.994, 17.476], ["Si", 2.836, 8.865, 17.892], ["Si", 0.957, 3.243, 17.942], ["Co", 0.957, 10.127, 18.338], ["Si", 2.836, 0.106, 18.809], ["Si", 0.957, 5.748, 18.808], ["Co", 2.837, 7.011, 19.245], ["Si", 0.958, 8.258, 19.687], ["Si", 2.837, 2.613, 19.695], ["Co", 0.958, 3.871, 20.149], ["Si", 2.837, 5.126, 20.571], ["Si", 0.958, 10.751, 20.567], ["Co", 2.837, 0.728, 21.022], ["Si", 0.958, 1.98, 21.459], ["Si", 2.838, 7.622, 21.467], ["Co", 0.958, 8.874, 21.908]], "upper_crystal": {"fills_the_heights_above_A": 22.13, "vectors_A": [[3.7587, 0.0, 0.0], [0.0, 11.276, 0.0], [-1.8793, -3.1322, 0.8859]], "atoms_A": [["Co", 0.959, 5.113, 16.593], ["Si", 0.959, 5.74, 18.808], ["Si", 0.959, 6.993, 23.238]]}}, "run_times": ["r²SCAN relaxation between two leads, in our DFT code (112 atoms): 14 s on one H200.", "r²SCAN relaxation of a bicrystal and its third vector, in our DFT code, 4 runs (84 to 252 atoms): 21 to 215 s each on 32 vCPUs (AMD EPYC, Intel Xeon).", "r²SCAN relaxation between two leads, in our DFT code, 2 runs (112 to 336 atoms): 87 to 923 s each on 32 vCPUs (AMD EPYC).", "r²SCAN transmission in our DFT code (498 atoms): 756 s on one H100.", "PBEsol transmission in our DFT code (498 atoms): 716 s on one H100.", "LAK transmission in our DFT code (498 atoms): 2,575 s on one H100.", "r²SCAN transmission in our DFT code, 2 runs (166 atoms): 601 to 1,033 s each on 32 vCPUs (AMD EPYC).", "PBEsol transmission in our DFT code, 2 runs (166 atoms): 868 to 2,185 s each on 32 vCPUs (AMD EPYC, AMD EPYC 9755).", "LAK transmission in our DFT code, 2 runs (166 atoms): 1,229 to 1,996 s each on 32 vCPUs (AMD EPYC 9755)."]}